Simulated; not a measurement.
{"material": "amorphous Zr₀.₇Sc₀.₃O₁.₁₃N₀.₄₈ on GaN", "family": "amorphous insulators on GaN and silicon carbide", "design": {"channel": "GaN", "host": "Zr", "guest": "Sc", "share": 0.3, "nitrogen": 0.3}, "what": "one periodic stack of amorphous Zr₀.₇Sc₀.₃O₁.₁₃N₀.₄₈ and GaN(0001), with two interfaces", "formula": "Ga120Sc13Zr30H18N143O54", "method": "Quenched from the melt with the learned potential PET-MAD, and partly relaxed in r²SCAN with the channel's inner planes held. The barriers use this stack's line-up, HSE06 edges for the channel, and dielectric-dependent PBE0 edges for the vibrating glass. The channel is two mirrored halves, whose backs are capped with hydrogen and face each other across a gap.", "check_against_measurements": {"summary": "Barriers for holes were compared with 18 photoemission values from three groups, mostly of simple oxides on GaN. A change of insulator within one group's values was 0.63 eV off, against 1.03 eV for predicting no change, but among the metal oxides alone it was hardly better than predicting no change. Barriers for electrons failed the same check (1.6 eV off, no better than no change), and oxynitrides, the interface's own dipole and the other properties are unchecked.", "properties": {"barrier for holes": {"bar": "missed, with an error in a change of 0.63 eV, where 0.5 was allowed and predicting no change gives 1.03", "least_change_taken_as_resolved": "0.65 eV"}}, "failed": {"barrier for electrons": "an error in a change of 1.63 eV, against a bar of 0.50 and 1.60 for predicting no change"}}, "caveats": ["The hybrid's gaps of these glasses can miss those of real films by about 2 eV either way. Silica's is 9.9 eV against a measured 8.9 (Afanas'ev and Stesmans, 2000), and MgO's barriers on GaN are 2.3 eV for holes and 0.1 for electrons, against a measured 1.2 and 2.8 (Supardan and colleagues, 2019)."], "caution": "Some of these results are doubtful; see the notes after them.", "against_photoemission": "This very pair wasn't compared. In the check's ZrO₂ on GaN, the insulator's conduction edge over the channel's valence edge is 0.32 eV below one group's measured value, and the barrier for holes is 0.75 eV above one group's measured value. Nitrogen moves the valence edge, and this design may miss by another amount.", "quench_ps": 13.8, "barriers_ev": {"electrons": 0.773, "holes": -0.016}, "r2scan_gap_at_one_k_point_ev": 1.944, "largest_force_left_ev_angstrom": 0.15, "structure_from_learned_potential": {"lattice_angstrom": [[9.567, 5.524, 0.0], [-9.567, 5.524, 0.0], [0.0, 0.0, 45.012]], "sites_fractional": [["Ga", 0.9944, 0.4956, 0.6237], ["Ga", 0.1627, 0.8295, 0.6234], ["Ga", 0.9977, 0.9989, 0.6259], ["Ga", 0.1652, 0.3325, 0.6222], ["Ga", 0.329, 0.6615, 0.6229], ["Ga", 0.3273, 0.1609, 0.6228], ["Ga", 0.4944, 0.4944, 0.62], ["Ga", 0.6635, 0.8306, 0.6222], ["Ga", 0.4948, 0.9921, 0.6241], ["Ga", 0.662, 0.3268, 0.6224], ["Ga", 0.8303, 0.6635, 0.6225], ["Ga", 0.8295, 0.1616, 0.6234], ["N", 0.1605, 0.6625, 0.6094], ["N", 0.3292, 0.9943, 0.6092], ["N", 0.1622, 0.1629, 0.6093], ["N", 0.3291, 0.4965, 0.6076], ["N", 0.4969, 0.8286, 0.6085], ["N", 0.4946, 0.3263, 0.6083], ["N", 0.6644, 0.6641, 0.6087], ["N", 0.8328, 0.9978, 0.6095], ["N", 0.6629, 0.1594, 0.6091], ["N", 0.8288, 0.4966, 0.6087], ["N", 0.9973, 0.8326, 0.6101], ["N", 0.9952, 0.3299, 0.6095], ["Ga", 0.1658, 0.6662, 0.5659], ["Ga", 0.3331, 0.9991, 0.5658], ["Ga", 0.166, 0.1658, 0.5659], ["Ga", 0.3325, 0.4998, 0.5648], ["Ga", 0.4997, 0.833, 0.5655], ["Ga", 0.4992, 0.3318, 0.5652], ["Ga", 0.6669, 0.6669, 0.5652], ["Ga", 0.834, 0.0002, 0.5659], ["Ga", 0.6662, 0.1653, 0.5657], ["Ga", 0.833, 0.4997, 0.5655], ["Ga", 0.0001, 0.8339, 0.5661], ["Ga", 0.9991, 0.333, 0.5658], ["N", 0.0, 0.5, 0.5514], ["N", 0.1667, 0.8333, 0.5514], ["N", 0.0, 0.0, 0.5514], ["N", 0.1667, 0.3333, 0.5514], ["N", 0.3333, 0.6667, 0.5514], ["N", 0.3333, 0.1667, 0.5514], ["N", 0.5, 0.5, 0.5514], ["N", 0.6667, 0.8333, 0.5514], ["N", 0.5, 0.0, 0.5514], ["N", 0.6667, 0.3333, 0.5514], ["N", 0.8333, 0.6667, 0.5514], ["N", 0.8333, 0.1667, 0.5514], ["Ga", 0.0, 0.5, 0.5079], ["Ga", 0.1667, 0.8333, 0.5079], ["Ga", 0.0, 0.0, 0.5079], ["Ga", 0.1667, 0.3333, 0.5079], ["Ga", 0.3333, 0.6667, 0.5079], ["Ga", 0.3333, 0.1667, 0.5079], ["Ga", 0.5, 0.5, 0.5079], ["Ga", 0.6667, 0.8333, 0.5079], ["Ga", 0.5, 0.0, 0.5079], ["Ga", 0.6667, 0.3333, 0.5079], ["Ga", 0.8333, 0.6667, 0.5079], ["Ga", 0.8333, 0.1667, 0.5079], ["N", 0.1667, 0.6667, 0.4937], ["N", 0.3333, 1.0, 0.4937], ["N", 0.1667, 0.1667, 0.4937], ["N", 0.3333, 0.5, 0.4937], ["N", 0.5, 0.8333, 0.4937], ["N", 0.5, 0.3333, 0.4937], ["N", 0.6667, 0.6667, 0.4937], ["N", 0.8333, 1.0, 0.4937], ["N", 0.6667, 0.1667, 0.4937], ["N", 0.8333, 0.5, 0.4937], ["N", 0.0, 0.8333, 0.4937], ["N", 1.0, 0.3333, 0.4937], ["Ga", 0.1667, 0.6667, 0.4502], ["Ga", 0.3333, 1.0, 0.4502], ["Ga", 0.1667, 0.1667, 0.4502], ["Ga", 0.3333, 0.5, 0.4502], ["Ga", 0.5, 0.8333, 0.4502], ["Ga", 0.5, 0.3333, 0.4502], ["Ga", 0.6667, 0.6667, 0.4502], ["Ga", 0.8333, 1.0, 0.4502], ["Ga", 0.6667, 0.1667, 0.4502], ["Ga", 0.8333, 0.5, 0.4502], ["Ga", 0.0, 0.8333, 0.4502], ["Ga", 1.0, 0.3333, 0.4502], ["N", 0.0, 0.5, 0.436], ["N", 0.1667, 0.8333, 0.436], ["N", 0.0, 0.0, 0.436], ["N", 0.1667, 0.3333, 0.436], ["N", 0.3333, 0.6667, 0.436], ["N", 0.3333, 0.1667, 0.436], ["N", 0.5, 0.5, 0.436], ["N", 0.6667, 0.8333, 0.436], ["N", 0.5, 0.0, 0.436], ["N", 0.6667, 0.3333, 0.436], ["N", 0.8333, 0.6667, 0.436], ["N", 0.8333, 0.1667, 0.436], ["Ga", 0.0, 0.5, 0.3925], ["Ga", 0.1667, 0.8333, 0.3925], ["Ga", 0.0, 0.0, 0.3925], ["Ga", 0.1667, 0.3333, 0.3925], ["Ga", 0.3333, 0.6667, 0.3925], ["Ga", 0.3333, 0.1667, 0.3925], ["Ga", 0.5, 0.5, 0.3925], ["Ga", 0.6667, 0.8333, 0.3925], ["Ga", 0.5, 0.0, 0.3925], ["Ga", 0.6667, 0.3333, 0.3925], ["Ga", 0.8333, 0.6667, 0.3925], ["Ga", 0.8333, 0.1667, 0.3925], ["N", 0.1667, 0.6667, 0.3783], ["N", 0.3333, 1.0, 0.3783], ["N", 0.1667, 0.1667, 0.3783], ["N", 0.3333, 0.5, 0.3783], ["N", 0.5, 0.8333, 0.3783], ["N", 0.5, 0.3333, 0.3783], ["N", 0.6667, 0.6667, 0.3783], ["N", 0.8333, 1.0, 0.3783], ["N", 0.6667, 0.1667, 0.3783], ["N", 0.8333, 0.5, 0.3783], ["N", 0.0, 0.8333, 0.3783], ["N", 1.0, 0.3333, 0.3783], ["H", 0.3333, 1.0, 0.3557], ["H", 0.1667, 0.1667, 0.3557], ["H", 0.3333, 0.5, 0.3557], ["H", 0.5, 0.8333, 0.3557], ["H", 0.6667, 0.6667, 0.3557], ["H", 0.6667, 0.1667, 0.3557], ["H", 0.8333, 0.5, 0.3557], ["H", 0.0, 0.8333, 0.3557], ["H", 1.0, 0.3333, 0.3557], ["Ga", 0.0002, 0.5021, 0.9995], ["Ga", 0.1671, 0.832, 0.9984], ["Ga", 0.0014, 0.9983, 0.0078], ["Ga", 0.1688, 0.334, 0.999], ["Ga", 0.3305, 0.6659, 0.9981], ["Ga", 0.3371, 0.166, 0.9996], ["Ga", 0.5, 0.4984, 0.0003], ["Ga", 0.6629, 0.828, 0.9972], ["Ga", 0.4975, 0.9941, 0.9987], ["Ga", 0.6694, 0.336, 0.0001], ["Ga", 0.832, 0.6667, 0.9981], ["Ga", 0.8324, 0.1675, 0.0081], ["N", 0.1665, 0.6654, 0.0146], ["N", 0.3334, 0.9992, 0.014], ["N", 0.1683, 0.1674, 0.0136], ["N", 0.3324, 0.499, 0.0137], ["N", 0.4997, 0.8303, 0.0139], ["N", 0.4998, 0.333, 0.0148], ["N", 0.6661, 0.6664, 0.0141], ["N", 0.832, 0.998, 0.0137], ["N", 0.6643, 0.1641, 0.0148], ["N", 0.8354, 0.5021, 0.0145], ["N", 0.9997, 0.8316, 0.0147], ["N", 0.0019, 0.3332, 0.0139], ["Ga", 0.1675, 0.6669, 0.0573], ["Ga", 0.3332, 0.9995, 0.0572], ["Ga", 0.1694, 0.169, 0.0583], ["Ga", 0.3343, 0.5013, 0.0572], ["Ga", 0.4994, 0.8325, 0.057], ["Ga", 0.5001, 0.3339, 0.0577], ["Ga", 0.6667, 0.6664, 0.0572], ["Ga", 0.8311, 0.9975, 0.0591], ["Ga", 0.6636, 0.1662, 0.0585], ["Ga", 0.8338, 0.5005, 0.0574], ["Ga", 0.0002, 0.8302, 0.0583], ["Ga", 0.0026, 0.3361, 0.0584], ["N", 0.0, 0.5, 0.0719], ["N", 0.1667, 0.8333, 0.0719], ["N", 0.0, 0.0, 0.0719], ["N", 0.1667, 0.3333, 0.0719], ["N", 0.3333, 0.6667, 0.0719], ["N", 0.3333, 0.1667, 0.0719], ["N", 0.5, 0.5, 0.0719], ["N", 0.6667, 0.8333, 0.0719], ["N", 0.5, 0.0, 0.0719], ["N", 0.6667, 0.3333, 0.0719], ["N", 0.8333, 0.6667, 0.0719], ["N", 0.8333, 0.1667, 0.0719], ["Ga", 0.0, 0.5, 0.1154], ["Ga", 0.1667, 0.8333, 0.1154], ["Ga", 0.0, 0.0, 0.1154], ["Ga", 0.1667, 0.3333, 0.1154], ["Ga", 0.3333, 0.6667, 0.1154], ["Ga", 0.3333, 0.1667, 0.1154], ["Ga", 0.5, 0.5, 0.1154], ["Ga", 0.6667, 0.8333, 0.1154], ["Ga", 0.5, 0.0, 0.1154], ["Ga", 0.6667, 0.3333, 0.1154], ["Ga", 0.8333, 0.6667, 0.1154], ["Ga", 0.8333, 0.1667, 0.1154], ["N", 0.1667, 0.6667, 0.1296], ["N", 0.3333, 1.0, 0.1296], ["N", 0.1667, 0.1667, 0.1296], ["N", 0.3333, 0.5, 0.1296], ["N", 0.5, 0.8333, 0.1296], ["N", 0.5, 0.3333, 0.1296], ["N", 0.6667, 0.6667, 0.1296], ["N", 0.8333, 1.0, 0.1296], ["N", 0.6667, 0.1667, 0.1296], ["N", 0.8333, 0.5, 0.1296], ["N", 0.0, 0.8333, 0.1296], ["N", 1.0, 0.3333, 0.1296], ["Ga", 0.1667, 0.6667, 0.1731], ["Ga", 0.3333, 1.0, 0.1731], ["Ga", 0.1667, 0.1667, 0.1731], ["Ga", 0.3333, 0.5, 0.1731], ["Ga", 0.5, 0.8333, 0.1731], ["Ga", 0.5, 0.3333, 0.1731], ["Ga", 0.6667, 0.6667, 0.1731], ["Ga", 0.8333, 1.0, 0.1731], ["Ga", 0.6667, 0.1667, 0.1731], ["Ga", 0.8333, 0.5, 0.1731], ["Ga", 0.0, 0.8333, 0.1731], ["Ga", 1.0, 0.3333, 0.1731], ["N", 0.0, 0.5, 0.1873], ["N", 0.1667, 0.8333, 0.1873], ["N", 0.0, 0.0, 0.1873], ["N", 0.1667, 0.3333, 0.1873], ["N", 0.3333, 0.6667, 0.1873], ["N", 0.3333, 0.1667, 0.1873], ["N", 0.5, 0.5, 0.1873], ["N", 0.6667, 0.8333, 0.1873], ["N", 0.5, 0.0, 0.1873], ["N", 0.6667, 0.3333, 0.1873], ["N", 0.8333, 0.6667, 0.1873], ["N", 0.8333, 0.1667, 0.1873], ["Ga", 0.0, 0.5, 0.2308], ["Ga", 0.1667, 0.8333, 0.2308], ["Ga", 0.0, 0.0, 0.2308], ["Ga", 0.1667, 0.3333, 0.2308], ["Ga", 0.3333, 0.6667, 0.2308], ["Ga", 0.3333, 0.1667, 0.2308], ["Ga", 0.5, 0.5, 0.2308], ["Ga", 0.6667, 0.8333, 0.2308], ["Ga", 0.5, 0.0, 0.2308], ["Ga", 0.6667, 0.3333, 0.2308], ["Ga", 0.8333, 0.6667, 0.2308], ["Ga", 0.8333, 0.1667, 0.2308], ["N", 0.1667, 0.6667, 0.245], ["N", 0.3333, 1.0, 0.245], ["N", 0.1667, 0.1667, 0.245], ["N", 0.3333, 0.5, 0.245], ["N", 0.5, 0.8333, 0.245], ["N", 0.5, 0.3333, 0.245], ["N", 0.6667, 0.6667, 0.245], ["N", 0.8333, 1.0, 0.245], ["N", 0.6667, 0.1667, 0.245], ["N", 0.8333, 0.5, 0.245], ["N", 0.0, 0.8333, 0.245], ["N", 1.0, 0.3333, 0.245], ["H", 0.3333, 1.0, 0.2677], ["H", 0.1667, 0.1667, 0.2677], ["H", 0.3333, 0.5, 0.2677], ["H", 0.5, 0.8333, 0.2677], ["H", 0.6667, 0.6667, 0.2677], ["H", 0.6667, 0.1667, 0.2677], ["H", 0.8333, 0.5, 0.2677], ["H", 0.0, 0.8333, 0.2677], ["H", 1.0, 0.3333, 0.2677], ["Zr", 0.8121, 0.9187, 0.8308], ["Zr", 0.9971, 0.8104, 0.8651], ["O", 0.623, 0.4461, 0.8568], ["N", 0.4676, 0.2596, 0.7751], ["O", 0.1564, 0.3283, 0.6632], ["N", 0.673, 0.8337, 0.9554], ["O", 0.4963, 0.4962, 0.9577], ["N", 0.6502, 0.3133, 0.664], ["O", 0.3577, 0.9869, 0.899], ["O", 0.9062, 0.5791, 0.7672], ["N", 0.6588, 0.3299, 0.9592], ["Zr", 0.4958, 0.6653, 0.9342], ["O", 0.821, 0.4989, 0.9067], ["Zr", 0.8257, 0.2196, 0.8215], ["N", 0.9899, 0.8233, 0.7197], ["N", 0.3722, 0.5002, 0.9033], ["Zr", 0.2944, 0.5052, 0.8012], ["O", 0.6796, 0.8447, 0.6638], ["O", 0.1602, 0.1579, 0.7196], ["O", 0.663, 0.6558, 0.9072], ["O", 0.5096, 0.5246, 0.7663], ["N", 0.1861, 0.1723, 0.898], ["Sc", 0.648, 0.6318, 0.8082], ["O", 0.3103, 0.129, 0.6642], ["O", 0.1594, 0.9997, 0.7868], ["Zr", 0.513, 0.9775, 0.8701], ["O", 0.9922, 0.8043, 0.908], ["Sc", 0.9905, 0.6514, 0.935], ["Zr", 0.5939, 0.7346, 0.7493], ["N", 0.4998, 0.991, 0.9567], ["Zr", 0.9701, 0.4432, 0.7506], ["Zr", 0.5551, 0.1431, 0.7601], ["Zr", 0.9152, 0.5831, 0.8146], ["O", 0.6985, 0.4769, 0.8012], ["O", 0.6636, 0.8176, 0.7949], ["Zr", 0.1393, 0.1405, 0.8114], ["O", 0.3944, 0.9394, 0.7773], ["O", 0.3454, 0.1817, 0.9583], ["Sc", 0.6795, 0.5021, 0.9365], ["Zr", 0.3229, 0.1305, 0.8763], ["N", 0.7895, 0.953, 0.7218], ["N", 0.3275, 0.6565, 0.9556], ["O", 0.3272, 0.2233, 0.8348], ["O", 0.6725, 0.0326, 0.7699], ["O", 0.4802, 0.2977, 0.906], ["O", 0.1691, 0.972, 0.8484], ["Sc", 0.8307, 0.8257, 0.9272], ["O", 0.0549, 0.6732, 0.8489], ["O", 0.8959, 0.9228, 0.8713], ["O", 0.3128, 0.4543, 0.7228], ["O", 0.0382, 0.3486, 0.8957], ["Zr", 0.3182, 0.7989, 0.6902], ["N", 0.974, 0.1437, 0.8368], ["Sc", 0.2593, 0.7295, 0.7596], ["O", 0.1441, 0.5274, 0.7744], ["Zr", 0.9796, 0.8202, 0.7685], ["Zr", 0.6779, 0.4728, 0.7533], ["O", 0.9453, 0.2745, 0.7223], ["N", 0.5136, 0.33, 0.7177], ["O", 0.2175, 0.3035, 0.7837], ["Zr", 0.6383, 0.9679, 0.6927], ["O", 0.8264, 0.6632, 0.6649], ["O", 0.5202, 0.1696, 0.8569], ["O", 0.5198, 0.8479, 0.9048], ["Zr", 0.515, 0.17, 0.9377], ["O", 0.8668, 0.0397, 0.9192], ["Zr", 0.4237, 0.5834, 0.6908], ["N", 0.8811, 0.7508, 0.8213], ["O", 0.9256, 0.2787, 0.7823], ["N", 0.3227, 0.6559, 0.6641], ["N", 0.6323, 0.6432, 0.7113], ["N", 0.8339, 0.674, 0.9567], ["O", 0.7425, 0.3251, 0.7561], ["O", 0.1539, 0.6403, 0.9068], ["O", 0.6859, 0.0136, 0.8394], ["O", 0.4914, 0.4898, 0.661], ["Zr", 0.0267, 0.1895, 0.6892], ["O", 0.6256, 0.1805, 0.8055], ["Sc", 0.1473, 0.4818, 0.9334], ["Zr", 0.8608, 0.0945, 0.7561], ["O", 0.7659, 0.7018, 0.7639], ["Sc", 0.2551, 0.9063, 0.8133], ["Sc", 0.7131, 0.3449, 0.88], ["O", 0.0074, 0.4941, 0.9587], ["Zr", 0.3123, 0.8235, 0.9328], ["N", 0.4836, 0.9766, 0.6663], ["Sc", 0.077, 0.5124, 0.8678], ["Zr", 0.5344, 0.2965, 0.8197], ["Zr", 0.0005, 0.1513, 0.8865], ["Sc", 0.644, 0.4842, 0.6847], ["O", 0.6559, 0.1538, 0.9044], ["N", 0.4756, 0.7907, 0.7169], ["N", 0.9973, 0.0027, 0.6691], ["Zr", 0.4828, 0.158, 0.6879], ["O", 0.6375, 0.137, 0.7139], ["O", 0.3269, 0.9935, 0.7152], ["N", 0.1382, 0.6492, 0.7209], ["O", 0.1945, 0.5013, 0.8363], ["O", 0.9345, 0.0008, 0.7842], ["Zr", 0.5288, 0.5531, 0.8709], ["Sc", 0.8092, 0.3163, 0.6878], ["Zr", 0.3175, 0.3199, 0.9297], ["O", 0.816, 0.4883, 0.7125], ["O", 0.9651, 0.4855, 0.665], ["Zr", 0.1554, 0.9929, 0.6962], ["O", 0.1151, 0.75, 0.7889], ["N", 0.3909, 0.868, 0.8372], ["Zr", 0.8181, 0.818, 0.6937], ["N", 0.8649, 0.3932, 0.8435], ["O", 0.6438, 0.7321, 0.8486], ["O", 0.1482, 0.8174, 0.6668], ["O", 0.8327, 0.1586, 0.667], ["O", 0.4515, 0.5044, 0.8255], ["Sc", 0.5272, 0.8969, 0.8035], ["Zr", 0.3488, 0.3148, 0.7437], ["Zr", 0.9929, 0.6488, 0.6936], ["O", 0.1757, 0.334, 0.9575], ["O", 0.4112, 0.7008, 0.7797], ["N", 0.1657, 0.8165, 0.9575], ["Sc", 0.6706, 0.9974, 0.9319]]}, "structure_after_r2scan": {"lattice_angstrom": [[9.567, 5.524, 0.0], [-9.567, 5.524, 0.0], [0.0, 0.0, 45.012]], "sites_fractional": [["Ga", 0.9979, 0.4994, 0.6234], ["Ga", 0.1663, 0.8332, 0.6237], ["Ga", 0.0015, 0.002, 0.6262], ["Ga", 0.1668, 0.3345, 0.6225], ["Ga", 0.332, 0.6649, 0.6235], ["Ga", 0.3299, 0.1637, 0.6227], ["Ga", 0.4975, 0.4972, 0.6204], ["Ga", 0.6664, 0.8329, 0.6228], ["Ga", 0.4986, 0.9955, 0.6243], ["Ga", 0.6653, 0.3311, 0.6223], ["Ga", 0.8333, 0.6667, 0.6229], ["Ga", 0.8326, 0.165, 0.623], ["N", 0.1642, 0.6662, 0.6094], ["N", 0.3322, 0.9973, 0.6092], ["N", 0.1651, 0.1659, 0.6092], ["N", 0.3316, 0.4991, 0.6081], ["N", 0.5001, 0.8314, 0.6087], ["N", 0.4968, 0.3293, 0.6083], ["N", 0.6673, 0.6668, 0.6088], ["N", 0.8353, 1.0, 0.6096], ["N", 0.6659, 0.1632, 0.6089], ["N", 0.8321, 0.5006, 0.6086], ["N", 0.0004, 0.8352, 0.6101], ["N", 0.998, 0.3332, 0.6092], ["Ga", 0.1663, 0.6668, 0.566], ["Ga", 0.3334, 0.9994, 0.5659], ["Ga", 0.1662, 0.1662, 0.566], ["Ga", 0.3327, 0.5001, 0.5652], ["Ga", 0.5001, 0.8334, 0.5658], ["Ga", 0.4994, 0.3323, 0.5653], ["Ga", 0.6673, 0.6673, 0.5654], ["Ga", 0.8342, 0.0002, 0.5661], ["Ga", 0.6664, 0.1657, 0.5658], ["Ga", 0.8334, 0.5003, 0.5656], ["Ga", 0.0004, 0.8343, 0.5663], ["Ga", 0.9996, 0.3334, 0.5658], ["N", 0.0, 0.5, 0.5514], ["N", 0.1667, 0.8333, 0.5514], ["N", 0.0, 0.0, 0.5514], ["N", 0.1667, 0.3333, 0.5514], ["N", 0.3333, 0.6667, 0.5514], ["N", 0.3333, 0.1667, 0.5514], ["N", 0.5, 0.5, 0.5514], ["N", 0.6667, 0.8333, 0.5514], ["N", 0.5, 0.0, 0.5514], ["N", 0.6667, 0.3333, 0.5514], ["N", 0.8333, 0.6667, 0.5514], ["N", 0.8333, 0.1667, 0.5514], ["Ga", 0.0, 0.5, 0.5079], ["Ga", 0.1667, 0.8333, 0.5079], ["Ga", 0.0, 0.0, 0.5079], ["Ga", 0.1667, 0.3333, 0.5079], ["Ga", 0.3333, 0.6667, 0.5079], ["Ga", 0.3333, 0.1667, 0.5079], ["Ga", 0.5, 0.5, 0.5079], ["Ga", 0.6667, 0.8333, 0.5079], ["Ga", 0.5, 0.0, 0.5079], ["Ga", 0.6667, 0.3333, 0.5079], ["Ga", 0.8333, 0.6667, 0.5079], ["Ga", 0.8333, 0.1667, 0.5079], ["N", 0.1667, 0.6667, 0.4937], ["N", 0.3333, 1.0, 0.4937], ["N", 0.1667, 0.1667, 0.4937], ["N", 0.3333, 0.5, 0.4937], ["N", 0.5, 0.8333, 0.4937], ["N", 0.5, 0.3333, 0.4937], ["N", 0.6667, 0.6667, 0.4937], ["N", 0.8333, 1.0, 0.4937], ["N", 0.6667, 0.1667, 0.4937], ["N", 0.8333, 0.5, 0.4937], ["N", 0.0, 0.8333, 0.4937], ["N", 1.0, 0.3333, 0.4937], ["Ga", 0.1667, 0.6667, 0.4502], ["Ga", 0.3333, 1.0, 0.4502], ["Ga", 0.1667, 0.1667, 0.4502], ["Ga", 0.3333, 0.5, 0.4502], ["Ga", 0.5, 0.8333, 0.4502], ["Ga", 0.5, 0.3333, 0.4502], ["Ga", 0.6667, 0.6667, 0.4502], ["Ga", 0.8333, 1.0, 0.4502], ["Ga", 0.6667, 0.1667, 0.4502], ["Ga", 0.8333, 0.5, 0.4502], ["Ga", 0.0, 0.8333, 0.4502], ["Ga", 1.0, 0.3333, 0.4502], ["N", 0.0, 0.5, 0.436], ["N", 0.1667, 0.8333, 0.436], ["N", 0.0, 0.0, 0.436], ["N", 0.1667, 0.3333, 0.436], ["N", 0.3333, 0.6667, 0.436], ["N", 0.3333, 0.1667, 0.436], ["N", 0.5, 0.5, 0.436], ["N", 0.6667, 0.8333, 0.436], ["N", 0.5, 0.0, 0.436], ["N", 0.6667, 0.3333, 0.436], ["N", 0.8333, 0.6667, 0.436], ["N", 0.8333, 0.1667, 0.436], ["Ga", 0.0, 0.5, 0.3925], ["Ga", 0.1667, 0.8333, 0.3925], ["Ga", 0.0, 0.0, 0.3925], ["Ga", 0.1667, 0.3333, 0.3925], ["Ga", 0.3333, 0.6667, 0.3925], ["Ga", 0.3333, 0.1667, 0.3925], ["Ga", 0.5, 0.5, 0.3925], ["Ga", 0.6667, 0.8333, 0.3925], ["Ga", 0.5, 0.0, 0.3925], ["Ga", 0.6667, 0.3333, 0.3925], ["Ga", 0.8333, 0.6667, 0.3925], ["Ga", 0.8333, 0.1667, 0.3925], ["N", 0.1667, 0.6667, 0.3783], ["N", 0.3333, 1.0, 0.3783], ["N", 0.1667, 0.1667, 0.3783], ["N", 0.3333, 0.5, 0.3783], ["N", 0.5, 0.8333, 0.3783], ["N", 0.5, 0.3333, 0.3783], ["N", 0.6667, 0.6667, 0.3783], ["N", 0.8333, 1.0, 0.3783], ["N", 0.6667, 0.1667, 0.3783], ["N", 0.8333, 0.5, 0.3783], ["N", 0.0, 0.8333, 0.3783], ["N", 1.0, 0.3333, 0.3783], ["H", 0.3333, 1.0, 0.3557], ["H", 0.1667, 0.1667, 0.3557], ["H", 0.3333, 0.5, 0.3557], ["H", 0.5, 0.8333, 0.3557], ["H", 0.6667, 0.6667, 0.3557], ["H", 0.6667, 0.1667, 0.3557], ["H", 0.8333, 0.5, 0.3557], ["H", 0.0, 0.8333, 0.3557], ["H", 1.0, 0.3333, 0.3557], ["Ga", 0.0008, 0.5039, 0.9994], ["Ga", 0.1683, 0.8332, 0.9982], ["Ga", 0.002, 0.9993, 0.0073], ["Ga", 0.1697, 0.3358, 0.9989], ["Ga", 0.3312, 0.6677, 0.998], ["Ga", 0.3378, 0.1676, 0.9995], ["Ga", 0.5004, 0.4999, 0.0003], ["Ga", 0.6631, 0.8293, 0.997], ["Ga", 0.4981, 0.9959, 0.9984], ["Ga", 0.6694, 0.3376, 0.9999], ["Ga", 0.8321, 0.6679, 0.9979], ["Ga", 0.8334, 0.1692, 0.0079], ["N", 0.1671, 0.6668, 0.0147], ["N", 0.3342, 0.001, 0.0141], ["N", 0.1689, 0.1687, 0.0136], ["N", 0.3331, 0.5005, 0.0138], ["N", 0.5005, 0.8322, 0.0139], ["N", 0.4998, 0.3345, 0.015], ["N", 0.6664, 0.6676, 0.0141], ["N", 0.8329, 0.9995, 0.0139], ["N", 0.6654, 0.1659, 0.0147], ["N", 0.8359, 0.5032, 0.0145], ["N", 0.0006, 0.8329, 0.0146], ["N", 0.003, 0.335, 0.0139], ["Ga", 0.1676, 0.6671, 0.0572], ["Ga", 0.3332, 0.9996, 0.057], ["Ga", 0.1695, 0.1691, 0.058], ["Ga", 0.3344, 0.5016, 0.057], ["Ga", 0.4994, 0.8327, 0.0568], ["Ga", 0.5001, 0.3341, 0.0576], ["Ga", 0.6667, 0.6666, 0.057], ["Ga", 0.8311, 0.9976, 0.0588], ["Ga", 0.6635, 0.1663, 0.0582], ["Ga", 0.8338, 0.5008, 0.0572], ["Ga", 0.0002, 0.8303, 0.058], ["Ga", 0.0028, 0.3364, 0.0581], ["N", 0.0, 0.5, 0.0719], ["N", 0.1667, 0.8333, 0.0719], ["N", 0.0, 0.0, 0.0719], ["N", 0.1667, 0.3333, 0.0719], ["N", 0.3333, 0.6667, 0.0719], ["N", 0.3333, 0.1667, 0.0719], ["N", 0.5, 0.5, 0.0719], ["N", 0.6667, 0.8333, 0.0719], ["N", 0.5, 0.0, 0.0719], ["N", 0.6667, 0.3333, 0.0719], ["N", 0.8333, 0.6667, 0.0719], ["N", 0.8333, 0.1667, 0.0719], ["Ga", 0.0, 0.5, 0.1154], ["Ga", 0.1667, 0.8333, 0.1154], ["Ga", 0.0, 0.0, 0.1154], ["Ga", 0.1667, 0.3333, 0.1154], ["Ga", 0.3333, 0.6667, 0.1154], ["Ga", 0.3333, 0.1667, 0.1154], ["Ga", 0.5, 0.5, 0.1154], ["Ga", 0.6667, 0.8333, 0.1154], ["Ga", 0.5, 0.0, 0.1154], ["Ga", 0.6667, 0.3333, 0.1154], ["Ga", 0.8333, 0.6667, 0.1154], ["Ga", 0.8333, 0.1667, 0.1154], ["N", 0.1667, 0.6667, 0.1296], ["N", 0.3333, 1.0, 0.1296], ["N", 0.1667, 0.1667, 0.1296], ["N", 0.3333, 0.5, 0.1296], ["N", 0.5, 0.8333, 0.1296], ["N", 0.5, 0.3333, 0.1296], ["N", 0.6667, 0.6667, 0.1296], ["N", 0.8333, 1.0, 0.1296], ["N", 0.6667, 0.1667, 0.1296], ["N", 0.8333, 0.5, 0.1296], ["N", 0.0, 0.8333, 0.1296], ["N", 1.0, 0.3333, 0.1296], ["Ga", 0.1667, 0.6667, 0.1731], ["Ga", 0.3333, 1.0, 0.1731], ["Ga", 0.1667, 0.1667, 0.1731], ["Ga", 0.3333, 0.5, 0.1731], ["Ga", 0.5, 0.8333, 0.1731], ["Ga", 0.5, 0.3333, 0.1731], ["Ga", 0.6667, 0.6667, 0.1731], ["Ga", 0.8333, 1.0, 0.1731], ["Ga", 0.6667, 0.1667, 0.1731], ["Ga", 0.8333, 0.5, 0.1731], ["Ga", 0.0, 0.8333, 0.1731], ["Ga", 1.0, 0.3333, 0.1731], ["N", 0.0, 0.5, 0.1873], ["N", 0.1667, 0.8333, 0.1873], ["N", 0.0, 0.0, 0.1873], ["N", 0.1667, 0.3333, 0.1873], ["N", 0.3333, 0.6667, 0.1873], ["N", 0.3333, 0.1667, 0.1873], ["N", 0.5, 0.5, 0.1873], ["N", 0.6667, 0.8333, 0.1873], ["N", 0.5, 0.0, 0.1873], ["N", 0.6667, 0.3333, 0.1873], ["N", 0.8333, 0.6667, 0.1873], ["N", 0.8333, 0.1667, 0.1873], ["Ga", 0.0, 0.5, 0.2308], ["Ga", 0.1667, 0.8333, 0.2308], ["Ga", 0.0, 0.0, 0.2308], ["Ga", 0.1667, 0.3333, 0.2308], ["Ga", 0.3333, 0.6667, 0.2308], ["Ga", 0.3333, 0.1667, 0.2308], ["Ga", 0.5, 0.5, 0.2308], ["Ga", 0.6667, 0.8333, 0.2308], ["Ga", 0.5, 0.0, 0.2308], ["Ga", 0.6667, 0.3333, 0.2308], ["Ga", 0.8333, 0.6667, 0.2308], ["Ga", 0.8333, 0.1667, 0.2308], ["N", 0.1667, 0.6667, 0.245], ["N", 0.3333, 1.0, 0.245], ["N", 0.1667, 0.1667, 0.245], ["N", 0.3333, 0.5, 0.245], ["N", 0.5, 0.8333, 0.245], ["N", 0.5, 0.3333, 0.245], ["N", 0.6667, 0.6667, 0.245], ["N", 0.8333, 1.0, 0.245], ["N", 0.6667, 0.1667, 0.245], ["N", 0.8333, 0.5, 0.245], ["N", 0.0, 0.8333, 0.245], ["N", 1.0, 0.3333, 0.245], ["H", 0.3333, 1.0, 0.2677], ["H", 0.1667, 0.1667, 0.2677], ["H", 0.3333, 0.5, 0.2677], ["H", 0.5, 0.8333, 0.2677], ["H", 0.6667, 0.6667, 0.2677], ["H", 0.6667, 0.1667, 0.2677], ["H", 0.8333, 0.5, 0.2677], ["H", 0.0, 0.8333, 0.2677], ["H", 1.0, 0.3333, 0.2677], ["Zr", 0.8142, 0.9254, 0.8312], ["Zr", 0.0028, 0.8222, 0.8651], ["O", 0.6177, 0.4512, 0.8563], ["N", 0.4661, 0.2621, 0.7756], ["O", 0.1544, 0.3291, 0.6632], ["N", 0.6759, 0.8396, 0.9555], ["O", 0.4974, 0.5011, 0.9582], ["N", 0.6593, 0.3255, 0.6639], ["O", 0.3599, 0.9934, 0.8987], ["O", 0.9112, 0.5972, 0.767], ["N", 0.6586, 0.3341, 0.9593], ["Zr", 0.4967, 0.6708, 0.9342], ["O", 0.8212, 0.5029, 0.9069], ["Zr", 0.8318, 0.228, 0.8219], ["N", 0.9991, 0.8343, 0.72], ["N", 0.3704, 0.5053, 0.9044], ["Zr", 0.2884, 0.5168, 0.8017], ["O", 0.6785, 0.8424, 0.6644], ["O", 0.1702, 0.1705, 0.7193], ["O", 0.6626, 0.6595, 0.9077], ["O", 0.5147, 0.5307, 0.7676], ["N", 0.1919, 0.1801, 0.8976], ["Sc", 0.6479, 0.6383, 0.8099], ["O", 0.3195, 0.1385, 0.664], ["O", 0.1602, 0.0165, 0.7857], ["Zr", 0.5156, 0.9828, 0.8697], ["O", 0.9929, 0.8082, 0.908], ["Sc", 0.9908, 0.6551, 0.9346], ["Zr", 0.5891, 0.7349, 0.7512], ["N", 0.501, 0.9958, 0.9566], ["Zr", 0.9662, 0.4508, 0.7503], ["Zr", 0.5566, 0.1536, 0.7575], ["Zr", 0.921, 0.5959, 0.8145], ["O", 0.7026, 0.4877, 0.8012], ["O", 0.6584, 0.8213, 0.7961], ["Zr", 0.1448, 0.1557, 0.8113], ["O", 0.3966, 0.952, 0.776], ["O", 0.3464, 0.184, 0.9585], ["Sc", 0.6796, 0.5064, 0.9363], ["Zr", 0.3292, 0.1404, 0.8753], ["N", 0.8182, 0.9844, 0.7181], ["N", 0.3296, 0.6623, 0.9559], ["O", 0.3366, 0.2315, 0.8336], ["O", 0.6696, 0.0302, 0.7657], ["O", 0.4846, 0.3054, 0.9064], ["O", 0.1739, 0.9833, 0.8479], ["Sc", 0.8317, 0.831, 0.9262], ["O", 0.0489, 0.6764, 0.8504], ["O", 0.8994, 0.9319, 0.8719], ["O", 0.3352, 0.4764, 0.7232], ["O", 0.038, 0.3533, 0.8964], ["Zr", 0.3289, 0.8089, 0.6909], ["N", 0.9784, 0.1532, 0.8373], ["Sc", 0.2563, 0.7414, 0.7606], ["O", 0.136, 0.5415, 0.776], ["Zr", 0.9816, 0.8329, 0.7687], ["Zr", 0.6866, 0.4908, 0.7533], ["O", 0.9521, 0.2895, 0.7219], ["N", 0.5244, 0.3366, 0.719], ["O", 0.2216, 0.3188, 0.7836], ["Zr", 0.6497, 0.9798, 0.6926], ["O", 0.8332, 0.6706, 0.6651], ["O", 0.5267, 0.1766, 0.857], ["O", 0.521, 0.8514, 0.9047], ["Zr", 0.5172, 0.1739, 0.9374], ["O", 0.8698, 0.0455, 0.9196], ["Zr", 0.4406, 0.6004, 0.6903], ["N", 0.8838, 0.7612, 0.8215], ["O", 0.9249, 0.2859, 0.782], ["N", 0.329, 0.6643, 0.6646], ["N", 0.6457, 0.6496, 0.7132], ["N", 0.835, 0.6781, 0.9568], ["O", 0.7454, 0.3384, 0.7573], ["O", 0.1551, 0.6449, 0.9073], ["O", 0.6885, 0.0212, 0.8397], ["O", 0.5024, 0.4994, 0.6613], ["Zr", 0.0266, 0.191, 0.6898], ["O", 0.6263, 0.1762, 0.804], ["Sc", 0.1493, 0.4858, 0.9333], ["Zr", 0.8647, 0.106, 0.7558], ["O", 0.7681, 0.717, 0.7648], ["Sc", 0.2668, 0.9336, 0.8114], ["Sc", 0.7098, 0.3501, 0.8799], ["O", 0.0089, 0.4977, 0.9589], ["Zr", 0.3128, 0.8283, 0.9324], ["N", 0.4934, 0.9875, 0.6664], ["Sc", 0.0701, 0.5155, 0.8685], ["Zr", 0.5448, 0.2998, 0.8186], ["Zr", 0.0043, 0.1582, 0.8867], ["Sc", 0.6537, 0.494, 0.6855], ["O", 0.657, 0.1583, 0.9046], ["N", 0.4895, 0.8021, 0.7162], ["N", 0.0063, 0.0074, 0.6691], ["Zr", 0.4927, 0.1691, 0.6873], ["O", 0.6488, 0.1519, 0.7128], ["O", 0.3397, 0.0081, 0.7155], ["N", 0.1488, 0.6648, 0.7208], ["O", 0.1812, 0.5011, 0.8364], ["O", 0.9315, 0.0108, 0.7851], ["Zr", 0.5257, 0.5589, 0.871], ["Sc", 0.8204, 0.3265, 0.6869], ["Zr", 0.3193, 0.324, 0.9298], ["O", 0.8317, 0.4951, 0.7129], ["O", 0.9747, 0.4959, 0.6645], ["Zr", 0.1659, 0.0044, 0.6967], ["O", 0.1189, 0.7684, 0.7904], ["N", 0.3942, 0.8832, 0.836], ["Zr", 0.8286, 0.8283, 0.6944], ["N", 0.8599, 0.3977, 0.8437], ["O", 0.6513, 0.7404, 0.8501], ["O", 0.1588, 0.8278, 0.6669], ["O", 0.8374, 0.1653, 0.6659], ["O", 0.4456, 0.5245, 0.8268], ["Sc", 0.5328, 0.9145, 0.8023], ["Zr", 0.3567, 0.3266, 0.7443], ["Zr", 0.0037, 0.659, 0.6933], ["O", 0.177, 0.3366, 0.9576], ["O", 0.4085, 0.7093, 0.7791], ["N", 0.168, 0.821, 0.9575], ["Sc", 0.6733, 0.0028, 0.9313]]}, "definitions": "The barrier for holes is the channel's valence edge less the insulator's, and that for electrons is the insulator's conduction edge less the channel's. By our own rule, the glass's valence edge passes over one filled level for every 20 anions, which in oxides usually puts it 0.2 to 0.7 eV under the highest, and with nitrogen can put it further. Its conduction edge passes over up to as many empty levels that are spread over fewer than ten atoms.", "notes_on_the_results": {"known_limit": "Against 12 measured cases on GaN and SiC, ten of this method's conduction edges were within about 0.8 eV, as often high as low. MgO's was about 3 eV too low, and that of an oxide of Al and Ti 1.5 eV too high. So a change in the barrier for electrons between insulators was no better than predicting none. "}, "run_times": ["r²SCAN and HSE06 on the channel's crystal (4 atoms): 11 s on 16 vCPUs (Intel Xeon).", "melt, quench and vibrations of the glass with PET-MAD, 6 runs (104 atoms): 1,438 to 1,556 s each on 4 vCPUs (AMD EPYC).", "r²SCAN relaxation of the glass in the DFT code, 6 runs (104 atoms): 113 to 595 s each on 16 vCPUs (AMD EPYC, Intel Xeon).", "levels of the glass in the DFT code, once with HSE06 and twice with dielectric-dependent PBE0, 6 runs (104 atoms): 227 to 418 s each on 16 vCPUs (AMD EPYC, Intel Xeon).", "melt and quench of the insulator on the channel with PET-MAD, 10 runs (288 atoms): 774 to 1,894 s each on 16 vCPUs (AMD EPYC).", "r²SCAN relaxation of the stack in the DFT code, 10 runs (378 atoms): 366 to 869 s each on 16 vCPUs (AMD EPYC, Intel Xeon)."]}